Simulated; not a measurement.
{"formula": "Sr2PdUO6", "space_group": "C2/m", "property": "spin–orbit splittings at the band edges", "method": {"name": "r²SCAN with spin–orbit coupling", "program": "dft", "known_error": "In our tests on 11 semiconductors with no atom heavier than tellurium, r²SCAN's split-off energies were typically 5% under the measured ones (in Carrier and Wei, arXiv:cond-mat/0403409), while its gaps are usually too narrow, and its spin splittings have had only one test against measurement (Sakano et al., arXiv:1205.3005)."}, "notes": ["The bands, and so the gap, were made self-consistent with spin–orbit coupling, with no atom moved.", "The crystal has an inversion, which with time reversal keeps every level twofold, so no band's spins are split.", "Coordinates of k are in the reciprocal axes of the conventional cell.", "The remaining notes are on the crystal's structure and ground state.", "Where empty 5f levels set the gap, that in r²SCAN can be far narrower than a hybrid functional's, and we haven't tested it against measurement.", "With spin–orbit coupling a gap in r²SCAN is usually too narrow, so it needn't be nearer the real one than the gap without."], "structure": {"cell": {"a": 11.177, "b": 5.647, "c": 5.281, "beta": 114.21}, "sites": [["Sr", "4i", 0.2375, 0, 0.707], ["Pd", "2a", 0, 0, 0], ["U", "2d", 0, 0.5, 0.5], ["O", "4i", 0.3183, 0, 0.2107], ["O", "8j", 0.0751, 0.242, 0.3059]], "relaxed_in": "r²SCAN", "starting_structure": "a calculated one from the Alexandria database"}, "values": {"r²SCAN_gap_without_the_coupling_eV": 1.33, "r²SCAN_gap_with_the_coupling_eV": 1.21, "valence_top_at": "zone-boundary point k = (1, 0, −0.5)", "conduction_bottom_at": "near k = (0.08, 0, −0.5)", "valence_spin_splitting_meV": 0, "valence_spin_splitting_coefficient_α_eV_Å": 0, "conduction_spin_splitting_meV": 0, "conduction_spin_splitting_coefficient_α_eV_Å": 0}, "ground_state": {"method": "r²SCAN", "program": "dft", "energy_above_hull_meV_per_atom": 68, "magnetic_order": "none"}, "notes_on_the_results": {"notes": ["Without the coupling, neither edge is a threefold level that lies clear of the other bands, so no split-off energy is given."]}, "run_times": {"this_property": ["r²SCAN+SOC single point with band energies (10 atoms, 60 k-points, with a search for the band edges over many further k-points): 18 s on 16 vCPUs (Intel Xeon)."]}}